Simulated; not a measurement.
{"formula": "Ce3Ni2B2N3", "space_group": "I4/mmm", "property": "shifts of the vibrations at Γ with pressure", "method": {"name": "harmonic modes at Γ, from force constants by displacements in r²SCAN, in cells with 2% less and more volume, with the shape and atoms relaxed, in the same magnetic order", "program": "The DFT code, with our own scripts for the modes and their slopes", "known_error": "In our only test on a metal, Sb, the slope was nearly twice the measured one, while in 14 insulators without moments, half of 62 measured slopes, all under 10 cm⁻¹ per GPa, were met within 0.4."}, "notes": ["A Grüneisen parameter is −d ln ν/d ln V, and a slope is that times the frequency over the bulk modulus, both at zero pressure and 0 K.", "In our tests, two codes' Grüneisen parameters differed by up to 0.15 for lines above 170 cm⁻¹, and mostly by up to 0.4 for those from 90 to 150, and none under 90 was compared. For a line near 90 cm⁻¹ that pressure softens fast, they were −5.9 and −4.4.", "In our tests on 20 non-magnetic metals in r²SCAN, 1.5 times the k-points along each axis changed the highest line's Grüneisen parameter by 3% or less in 18, and by 10 and 14% in the other two.", "The k-points can move a metal's low modes far: in our tests a denser mesh raised one by half in one metal, and made a large imaginary one real in another.", "The remaining notes are on the crystal's structure and ground state.", "r²SCAN leaves the 4f electron of trivalent Ce at the Fermi level, which can make an insulator a metal. A partly filled 4f shell has several states in r²SCAN, and a calculation can end in one that is up to 0.1 eV per atom above the lowest.", "r²SCAN can give a metal moments that are too large, or that the real one lacks, and can choose the wrong order."], "caution": "Some of these results are doubtful; see the notes after them.", "structure": {"cell": {"a": 3.577, "c": 20.243}, "sites": [["Ce", "2a", 0, 0, 0], ["Ce", "4e", 0, 0, 0.3724], ["Ni", "4d", 0, 0.5, 0.25], ["B", "4e", 0, 0, 0.1923], ["N", "2b", 0, 0, 0.5], ["N", "4e", 0, 0, 0.1198]], "relaxed_in": "r²SCAN", "starting_structure": "a calculated one from the Materials Project"}, "values": {"highest_mode_slope_cm-1_per_GPa": 3.2, "highest_mode_gruneisen_parameter": 0.54, "least_gruneisen_parameter_of_modes_from_50_cm-1": 0.49, "modes": [{"frequency_cm-1": 104, "symmetry": "Eu", "allowed_in": "infrared", "gruneisen_parameter": 0.5, "slope_cm-1_per_GPa": 0.3, "kinetic_energy_and_motion": "Ce 66%, Ni 29%"}, {"frequency_cm-1": 107, "symmetry": "Eg", "allowed_in": "Raman", "gruneisen_parameter": 0.9, "slope_cm-1_per_GPa": 0.6, "kinetic_energy_and_motion": "Ce 93%"}, {"frequency_cm-1": 126, "symmetry": "A1g", "allowed_in": "Raman", "gruneisen_parameter": 1.9, "slope_cm-1_per_GPa": 1.5, "kinetic_energy_and_motion": "Ce 100%"}, {"frequency_cm-1": 152, "symmetry": "Eu", "allowed_in": "infrared", "gruneisen_parameter": 1.7, "slope_cm-1_per_GPa": 1.7, "kinetic_energy_and_motion": "Ce 53%, Ni 46%"}, {"frequency_cm-1": 162, "symmetry": "A2u", "allowed_in": "infrared", "gruneisen_parameter": 2.5, "slope_cm-1_per_GPa": 2.6, "kinetic_energy_and_motion": "Ce 89%"}, {"frequency_cm-1": 184, "symmetry": "A2u", "allowed_in": "infrared", "gruneisen_parameter": 1.88, "slope_cm-1_per_GPa": 2.2, "kinetic_energy_and_motion": "Ni 59%, Ce 33%"}, {"frequency_cm-1": 188, "symmetry": "B1g", "allowed_in": "Raman", "gruneisen_parameter": 1.48, "slope_cm-1_per_GPa": 1.8, "kinetic_energy_and_motion": "Ni 100%"}, {"frequency_cm-1": 269, "symmetry": "Eg", "allowed_in": "Raman", "gruneisen_parameter": 1.78, "slope_cm-1_per_GPa": 3.0, "kinetic_energy_and_motion": "Ni 90%"}, {"frequency_cm-1": 287, "symmetry": "Eu", "allowed_in": "infrared", "gruneisen_parameter": 2.35, "slope_cm-1_per_GPa": 4.3, "kinetic_energy_and_motion": "N 95%"}, {"frequency_cm-1": 295, "symmetry": "A2u", "allowed_in": "infrared", "gruneisen_parameter": 1.59, "slope_cm-1_per_GPa": 3.0, "kinetic_energy_and_motion": "N 92%"}, {"frequency_cm-1": 360, "symmetry": "Eg", "allowed_in": "Raman", "gruneisen_parameter": 1.83, "slope_cm-1_per_GPa": 4.2, "kinetic_energy_and_motion": "N 78%; shifts BN groups"}, {"frequency_cm-1": 364, "symmetry": "Eu", "allowed_in": "infrared", "gruneisen_parameter": 1.91, "slope_cm-1_per_GPa": 4.4, "kinetic_energy_and_motion": "N 78%; shifts BN groups"}, {"frequency_cm-1": 423, "symmetry": "A1g", "allowed_in": "Raman", "gruneisen_parameter": 1.27, "slope_cm-1_per_GPa": 3.4, "kinetic_energy_and_motion": "N 58%, B 41%; shifts BN groups"}, {"frequency_cm-1": 450, "symmetry": "A2u", "allowed_in": "infrared", "gruneisen_parameter": 1.31, "slope_cm-1_per_GPa": 3.7, "kinetic_energy_and_motion": "N 50%, B 34%; shifts BN groups"}, {"frequency_cm-1": 464, "symmetry": "Eu", "allowed_in": "infrared", "gruneisen_parameter": 1.26, "slope_cm-1_per_GPa": 3.7, "kinetic_energy_and_motion": "B 81%, N 16%; turns BN groups"}, {"frequency_cm-1": 493, "symmetry": "Eg", "allowed_in": "Raman", "gruneisen_parameter": 1.17, "slope_cm-1_per_GPa": 3.7, "kinetic_energy_and_motion": "B 88%; turns BN groups"}, {"frequency_cm-1": 927, "symmetry": "A2u", "allowed_in": "infrared", "gruneisen_parameter": 0.49, "slope_cm-1_per_GPa": 2.9, "kinetic_energy_and_motion": "B 58%, N 41%; stretches B–N"}, {"frequency_cm-1": 940, "symmetry": "A1g", "allowed_in": "Raman", "gruneisen_parameter": 0.54, "slope_cm-1_per_GPa": 3.2, "kinetic_energy_and_motion": "B 59%, N 41%; stretches B–N"}], "bulk_modulus_GPa": 157, "percent_change_of_axes_for_1_percent_of_volume": {"a": 0.34, "c": 0.31}}, "ground_state": {"method": "r²SCAN", "program": "dft", "energy_above_hull_meV_per_atom": 0, "magnetic_order": "ferromagnetic", "kind_of_order_is_decided_in_this_method": false}, "notes_on_the_results": {"notes": ["If it's really a metal, free electrons largely hide the infrared lines.", "Its harmonic spectrum, by frozen waves, isn't settled, since shifts of the atoms by about 0.003 Å changed the energy or the moments by more than harmonic forces allow. So its stability isn't known, and the same may have spoilt the numbers here.", "The remaining notes are on the crystal's structure and ground state.", "The magnetic order is undecided, since the lowest states are too close to rank with confidence."]}, "run_times": {"this_property": ["r²SCAN relaxation in a fixed cell, 5 runs (10 atoms, 675 k-points, spin-polarised): from 75 s (2 steps) to 2.3 min (5 steps) on 16 vCPUs (AMD EPYC), summing to 10 min.", "r²SCAN finite-difference Γ-point phonons with their ground state, 3 runs (10 atoms, 675 k-points, spin-polarised): 13 to 23 min each on 16 vCPUs (Intel Xeon), summing to 54 min.", "Together these used 17 vCPU-hours."]}}